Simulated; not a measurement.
{"formula": "CoRhIr2", "space_group": "I4/mmm", "property": "Mössbauer parameters", "of": {"nucleus": "193Ir"}, "method": {"name": "r²SCAN", "program": "dft", "known_error": "These runs use the DFT code's usual PAW data, as the ground state did."}, "notes": ["The hyperfine field rests on the calculated magnetic order, leaves out its orbital and dipolar parts, which can be as large, and isn't given as a value. It has hardly been tested at this nucleus, and may be several times off.", "Spin–orbit coupling is left out, which can move the gradients at and beside Ir. In our tests it moved some heavy elements' by next to nothing, and Bi's in Bi₂Se₃ by over half.", "The gradients are those of the magnetic state, whose order, uneven filling of the orbitals or slight distortion can give a site a gradient or an asymmetry that the structure's symmetry forbids.", "The remaining notes are on the crystal's structure and ground state.", "r²SCAN puts the magnetic metals Cr, Fe and Co too low in energy beside many of their compounds, so one that has been made can seem unstable, most of all where that element is among its competing phases.", "r²SCAN can give a metal moments that are too large, or that the real one lacks, and can choose the wrong order."], "values": {"sites": {"Ir": {"isomer_shift_mm_per_s": 0.53, "quadrupole_splitting_mm_per_s": 0.68, "Vzz_1e21_V_per_m2": 4.41, "asymmetry": 0, "Vzz_axis": "along c", "contact_hyperfine_field_T": null}}}, "structure": {"cell": {"a": 3.798, "c": 7.452}, "sites": [["Co", "2a", 0, 0, 0], ["Rh", "2b", 0, 0, 0.5], ["Ir", "4d", 0, 0.5, 0.25]], "relaxed_in": "r²SCAN", "starting_structure": "a calculated one from the Alexandria database"}, "ground_state": {"method": "r²SCAN", "program": "dft", "energy_above_hull_meV_per_atom": 19, "magnetic_order": "ferromagnetic"}, "notes_on_the_results": {"notes": ["The parameters are for atoms at rest. Velocities are for the γ ray of 73 keV. The splitting has the sign of eQVzz, for the ground level's tabulated quadrupole moment Q of +751 mb (Stone, IAEA, INDC(NDS)-0833, 2021).", "At Ir the calculation gives a contact hyperfine field of −28.9 T, counted as positive along the crystal's net spin moment.", "By Löwdin's projections in the DFT code, Ir's d orbitals hold 7.93 electrons, and dxy + dx²−y² − (dxz + dyz)/2 − dz² is −0.05, with z along the axis of Vzz. These counts move charge from anions to cations, so they compare only between sites with like neighbours, and to about 0.03 electron. A positive imbalance makes Vzz more positive, but uneven p orbitals, which aren't counted, often outweigh it.", "The isomer shift is against Ir metal, from the density at the nucleus by a straight line that is fitted to the measured shifts of 7 sites. So few sites make the known error itself unsure, and five of them are complex ions, which we calculated in salts of our own choice."]}, "run_times": {"this_property": ["r²SCAN single point with electric field gradients (4 atoms, 21,296 k-points, spin-polarised): 67 s on 16 vCPUs (Intel Xeon).", "r²SCAN single point with electric field gradients on a coarser k-mesh as a check (4 atoms, 7,776 k-points, spin-polarised): 2.6 min on 4 vCPUs (Intel Xeon).", "r²SCAN single point (4 atoms, 3,888 k-points, spin-polarised): 1.9 min on 4 vCPUs (Intel Xeon).", "Together these used 36 vCPU-minutes."]}}